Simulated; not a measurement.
{"formula": "SrSnVF6", "space_group": "P-31c", "property": "magnetic ground state among collinear orders", "method": {"name": "r²SCAN+U (U = 1 eV on V)", "program": "dft", "known_error": "On oxides and halides with a U in our tests, it told rightly whether a magnet has a net moment or is an antiferromagnet in 158 of 184, missed measured ordered moments by 0.3 μB on average, and gave an order to 10 of 11 that really have none. Its competing phases and elements may have used any of our builds. Put on one zero, their energies agreed within 0.13 meV per atom in nine of ten, but about one magnetic run in fifty ended in another state."}, "notes": ["The moments are spins alone, and a site's is that within a sphere whose radius is about 0.4 of its atom's shortest bond.", "The values with spin–orbit coupling rest on a further run, with no atom moved and the spins started along c. All the others leave it out.", "In our tests on five chlorides and bromides, the gap in r²SCAN with a U was up to 1.5 eV too narrow. We have tested no fluoride, whose gap may be several eV too narrow."], "caution": "Some of these results are doubtful; see the notes after them.", "values": {"magnetic_order": "ferromagnetic", "kind_of_order_is_decided_in_this_method": false, "net_moment_μB_per_formula_unit": 3.0, "magnetisation_T": 0.24, "site_moments_μB": {"V": 2.28}, "with_spin_orbit": {"sizes_of_spin_moments_μB": {"V": 2.28}, "net_spin_moment_μB_per_formula_unit": 3.0}, "without_it_on_the_same_k_points": {"sizes_of_spin_moments_μB": {"V": 2.28}, "net_spin_moment_μB_per_formula_unit": 3.0}, "list_of_orders": [{"order": "parallel spins", "energy_meV_per_magnetic_atom": 0}, {"order": "spins opposed in 2/3 of the V–V pairs at 5.74 Å and 2/3 at 6.03 Å", "energy_meV_per_magnetic_atom": 0.0}, {"order": "spins opposed in half of the V–V pairs at 5.74 Å and none at 6.03 Å", "energy_meV_per_magnetic_atom": 0.1}, {"order": "spins opposed in half of the V–V pairs at 5.74 Å and 2/3 at 6.03 Å", "energy_meV_per_magnetic_atom": 0.1}, {"order": "spins opposed in all of the V–V pairs at 5.74 Å and none at 6.03 Å", "energy_meV_per_magnetic_atom": 0.1}]}, "structure": {"cell": {"a": 6.027, "c": 9.13}, "sites": [["Sr", "2c", "1/3", "2/3", 0.25], ["Sn", "2b", 0, 0, 0], ["V", "2d", "2/3", "1/3", 0.25], ["F", "12i", 0.0412, 0.3671, 0.6297]], "relaxed_in": "r²SCAN+U (U = 1 eV on V)", "starting_structure": "a calculated one from the Alexandria database"}, "ground_state": {"method": "r²SCAN+U", "program": "dft", "energy_above_hull_meV_per_atom": 162}, "notes_on_the_results": {"notes": ["By their coarse meshes of k-points, the list's energies can be several meV off.", "The lowest orders that were compared lie within 1 meV per magnetic atom of each other, so in this method the crystal would order only below about 10 K, if at all, unless other pairs of spins couple more strongly.", "The magnetic order is undecided, since the lowest states are too close to rank with confidence. One of them has opposed spins and no net moment, and the values are for another.", "This is the lowest state found from seven collinear starts. The list's distances and energies, per V, are from rougher runs with fewer k-points, on the structure relaxed from parallel spins. The list leaves out further states, from +0.2 up."]}}